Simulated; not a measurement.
{"formula": "Y4ZrRh5", "space_group": "P4/mmm", "property": "optical response and colour of a metal", "method": {"name": "r²SCAN", "program": "dft", "known_error": "In our tests on 21 metals, its reflectance near 633 nm missed the measured one by 4 percentage points in the median, but by 19 to 28 in copper, TiN and AuAl₂, and in an earlier test by 38 in VN."}, "notes": ["The spectrum is that of independent particles, without local fields or spin–orbit coupling. The free electrons' damping isn't calculated, but taken as 0.1 eV. The transitions between bands are smeared by 0.1 eV, and their lifetimes, which would smooth peaks and dips, are left out.", "A reflectance is a flat surface's at normal incidence, and the colour is that of its mirror reflection in daylight. They and ε are means over polarisations. The film is free-standing and has that mean ε, and the sunlight is AM1.5G. The sphere is far smaller than the wavelength, and a value for a range is a mean over photon energy. The dip is the lowest clear local minimum from 390 to 750 nm, and its place is only rough.", "The lowest plasmon is taken as the first energy at which ε₁ rises through zero with an ε₂ under 2, or under 5 if that zero is sharp. The strongest peak of energy loss can lie far higher. Over 8 eV ε₁ often grazes zero, so the plasmon can be many eV wide, and another zero could have counted. Its energy hasn't been tested against measurement."], "structure": {"cell": {"a": 3.367, "c": 17.219}, "sites": [["Y", "2g", 0, 0, 0.1975], ["Y", "2g", 0, 0, 0.399], ["Zr", "1a", 0, 0, 0], ["Rh", "1d", 0.5, 0.5, 0.5], ["Rh", "2h", 0.5, 0.5, 0.0876], ["Rh", "2h", 0.5, 0.5, 0.2965]], "relaxed_in": "r²SCAN", "starting_structure": "a calculated one from the Alexandria database"}, "values": {"unscreened_plasma_energy_of_free_electrons_eV": 4.1, "least_unscreened_plasma_energy_over_polarisations_eV": 3.72, "polarisation_of_plasmon_and_onset": "along c", "lowest_plasmon_eV": 11.26, "interband_onset_eV": null, "reflectance_percent": {"450 nm": 33, "550 nm": 41, "633 nm": 52, "650 nm": 54}, "permittivity_at_633_nm": {"ε1": -3.8, "ε2": 10}, "dip_in_reflectance": {"wavelength_nm": 460, "reflectance_percent": 33}, "interband_ε2": {"0.5 eV": 82, "0.75 eV": 39, "1 eV": 31, "1.25 eV": 20, "1.5 eV": 15, "2 eV": 9.7, "3 eV": 9.8, "5 eV": 9.9}, "plasmonic_quality_−ε1/ε2_at_633_nm": 0.37, "colour_CIELAB": {"L*": 71, "a*": 6, "b*": 11, "C*": 12}, "sunlight_absorbed_by_an_opaque_piece_percent": 42, "daylight_through_a_10_nm_film_percent": 43, "width_of_hyperbolic_range_eV": 0.0, "absorption_of_a_small_sphere_in_water_um2_per_um3": {"400 to 700 nm": 21, "700 to 1350 nm": 6.6}, "mean_interband_ε2_from_800_to_2500_nm": 32}, "ground_state": {"method": "r²SCAN", "program": "dft", "energy_above_hull_meV_per_atom": 7, "magnetic_order": "none"}, "notes_on_the_results": {"notes": ["The free electrons' plasma energy is 4.10 eV (3.7 across c and 4.8 along c). The plasmon is given for light polarised along c, where the crystal conducts best. That polarisation's ε₁ first rises through zero at 2.23 eV, but with an ε₂ of 8.4 that is too damped to count as a plasmon. The lowest zero that is sharp, or has little loss, is the plasmon at 11.26 eV.", "Up to 8 eV, the mean ε₂ of the transitions between bands has a local peak of 14 at 4.0 eV. For light polarised along c, the ε₂ of the transitions between bands is already over 1 at 0.3 eV, the lowest energy that is looked at, so no onset is given. A clear window, in which it stays under 1 just above the plasmon, is looked for only where the plasmon lies under 5 eV.", "Between 0.5 and 5 eV, a small sphere of it in water absorbs with its most prominent peak at 2.40 eV, where its cross-section for each volume is 25 μm² per μm³ and ε is 0.34 + 8.2i for the polarisation that absorbs most. By 5 eV that cross-section has risen further, to 52. The sphere's plasmon needs ε₁ near −3.5 and a small ε₂.", "From 4.26 eV to 4.50 eV, ε₁ is negative for one polarisation and positive for another, and that is the widest of several such stretches. But to count as hyperbolic it has to be larger in size than ε₂ in both, and no such range is 0.05 eV wide. Within that stretch it comes nearest at 4.40 eV, where ε is 1.4 + 13i across c and −1.3 + 12i along c."]}, "run_times": {"this_property": ["r²SCAN single point with independent-particle optics (10 atoms, 324 k-points, 107 empty bands, k·p interpolation between the k-points): 97 min on 4 vCPUs (Intel Xeon Platinum 8259CL)."]}}